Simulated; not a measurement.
{"formula": "Y7PtS5", "space_group": "Cmcm", "property": "orbital make-up of the electronic states", "method": {"name": "r²SCAN, with Löwdin's projections of the states", "program": "our DFT code", "known_error": "In our tests on 61 crystals, our DFT code and VASP agreed within 0.05 eV on a centre and 1 point on a share nine times in ten, but another choice of orbitals often changes a share by 10 to 60% of itself, and typically moves a centre by 0.1 eV, or by 0.3 for an early metal's d and 0.7 for a metal's p."}, "notes": ["Our DFT code projects the states on free atoms' orbitals, made orthogonal by Löwdin's method, and our own script averages over energy, so counts and shares are approximate.", "A shell's centre is the mean energy of the middle 80% of its filled states, over all its element's atoms, and its marks are the means around their 10% and 90% points. Its count includes its share of the bonds, so a formally empty shell has one too.", "Energies are from the Fermi level, and states are counted down to −12 eV, or −17 for Y 4d and S 3p. A shell may have gaps between its marks, so its centre is a mean and needn't be a level. Weight in a distant band can pull a mark far out, and the centre too.", "Densities of states are of both spins, and are converged to about 5%, except beside narrow peaks and in dips. Those at the Fermi level are averaged over about 0.1 eV, so beside a steep edge they take in its tail.", "The rest of the states lies in shells that aren't named, such as most elements' outer s, or in no orbital, as between the atoms. Most metals' empty p shells aren't projected on, so their neighbours' counts and shares take in part of that weight.", "The d shell of Y is wide enough to take in part of the neighbours' states, so its weight in the filled states and at the Fermi level can be too high.", "These states are calculated without spin–orbit coupling, which would split Pt 5d."], "values": {"filled_shells": {"Y 4d": {"electrons_per_atom": 2.1, "centre_eV": null, "lower_mark_eV": null, "upper_mark_eV": -0.3}, "Pt 5d": {"electrons_per_atom": 8.9, "centre_eV": -3.43, "lower_mark_eV": -3.8, "upper_mark_eV": -3.1}, "S 3p": {"electrons_per_atom": 4.6, "centre_eV": -5.44, "lower_mark_eV": -6.5, "upper_mark_eV": -4.5}}, "states_at_the_fermi_level_per_eV_per_atom": 0.44, "mean_states_per_eV_per_atom_in_ranges_from_the_fermi_level": {"−1.5 to 0 eV": 0.44, "−0.3 to 0 eV": 0.42, "0 to 0.3 eV": 0.49, "0 to 1.5 eV": 0.57}, "shares_at_the_fermi_level_percent": {"Y 4d": 79, "S 3p": 6, "Pt 5d": 3, "the rest": 12}, "states_at_the_fermi_level_per_eV_per_atom_of_its_element": {"Y 4d": 0.64, "Pt 5d": 0.17, "S 3p": 0.069}}, "structure": {"cell": {"a": 3.859, "b": 12.902, "c": 23.539}, "sites": [["Y", "4c", 0, 0.4638, 0.25], ["Y", "8f", 0, 0.0903, 0.6106], ["Y", "8f", 0, 0.1925, 0.1782], ["Y", "8f", 0, 0.3622, 0.5365], ["Pt", "4c", 0, 0.8011, 0.25], ["S", "4a", 0, 0, 0], ["S", "8f", 0, 0.2753, 0.0707], ["S", "8f", 0, 0.4503, 0.641]], "relaxed_in": "r²SCAN", "starting_structure": "a calculated one from the Alexandria database"}, "ground_state": {"method": "r²SCAN", "program": "our DFT code", "energy_above_hull_meV_per_atom": 2, "magnetic_order": "none"}, "notes_on_the_results": {"notes": ["Part of Y 4d lies far down, among the s bands, which pull its lower mark down to −9.6 eV, and can pull its centre too, which comes out at −3.27 eV, so neither is given as a value.", "Within 1.5 eV of the Fermi level the density of states, per eV and atom and averaged over about 0.1 eV, is highest (0.80) at the upper end of that range. Within 1.5 eV of the Fermi level it is lowest (0.20) at the lower end of that range."]}, "run_times": {"this_property": ["Our DFT code, r²SCAN single point with density of states (26 atoms, 300 k-points, 972-point k-mesh for the density of states): 3.3 min on 16 vCPUs (Intel Xeon)."]}}